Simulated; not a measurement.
{"formula": "Cu4Au5Al", "space_group": "P4/mmm", "property": "Mössbauer parameters", "of": {"nucleus": "197Au"}, "method": {"name": "r²SCAN", "program": "dft", "known_error": "Those of linear gold(I) were 11 to 38% too small, and those of square-planar gold(III) up to 1.9 mm/s off, most of all where the measured one is near zero."}, "notes": ["Spin–orbit coupling is left out, which can move the gradients at and beside Au. In our tests it moved some heavy elements' by next to nothing, and Bi's in Bi₂Se₃ by over half.", "The line was fitted to shifts from −1.47 to +2.45 mm/s, so one outside that range may be further off."], "values": {"sites": {"Au1": {"isomer_shift_mm_per_s": null, "quadrupole_splitting_mm_per_s": -0.66, "Vzz_1e21_V_per_m2": -6.23, "asymmetry": 0, "Vzz_axis": "along c (towards a neighbouring Au)"}, "Au2": {"isomer_shift_mm_per_s": null, "quadrupole_splitting_mm_per_s": -0.55, "Vzz_1e21_V_per_m2": -5.14, "asymmetry": 0, "Vzz_axis": "along c (towards a neighbouring Au)"}, "Au3": {"isomer_shift_mm_per_s": null, "quadrupole_splitting_mm_per_s": -0.79, "Vzz_1e21_V_per_m2": -7.4, "asymmetry": 0, "Vzz_axis": "along c (towards a neighbouring Au)"}}}, "structure": {"cell": {"a": 3.181, "c": 14.599}, "sites": [["Cu", "2g", 0, 0, 0.0986], ["Cu", "2g", 0, 0, 0.2954], ["Au", "1c", 0.5, 0.5, 0], ["Au", "2h", 0.5, 0.5, 0.1974], ["Au", "2h", 0.5, 0.5, 0.3982], ["Al", "1b", 0, 0, 0.5]], "relaxed_in": "r²SCAN", "starting_structure": "a calculated one from the Alexandria database"}, "ground_state": {"method": "r²SCAN", "program": "dft", "energy_above_hull_meV_per_atom": 20, "magnetic_order": "none"}, "notes_on_the_results": {"notes": ["The parameters are for atoms at rest. Velocities are for the γ ray of 77.3 keV. The splitting has the sign of eQVzz, for the ground level's tabulated quadrupole moment Q of +547 mb (Stone, IAEA, INDC(NDS)-0833, 2021). A site's number counts its element's sites in the structure's order.", "At Au1 the isomer shift comes out as +1.57 mm/s.", "At Au2 the isomer shift comes out as +1.63 mm/s.", "At Au3 the isomer shift comes out as +2.61 mm/s.", "By Löwdin's projections in the DFT code, Au1's d orbitals hold 9.77 electrons, and dxy + dx²−y² − (dxz + dyz)/2 − dz² is +0.01, with z along the axis of Vzz; Au2's d orbitals hold 9.77 electrons, and dxy + dx²−y² − (dxz + dyz)/2 − dz² is +0.01, with z along the axis of Vzz; Au3's d orbitals hold 9.66 electrons, and dxy + dx²−y² − (dxz + dyz)/2 − dz² is −0.01, with z along the axis of Vzz. These counts move charge from anions to cations, so they compare only between sites with like neighbours, and to about 0.03 electron. A positive imbalance makes Vzz more positive, but uneven p orbitals, which aren't counted, often outweigh it.", "The isomer shift is against a source in Pt, from the density at the nucleus by a straight line that is fitted to the measured shifts of 12 sites. It misses those by nearly a fifth of their range, so the shift isn't given as a value."]}, "run_times": {"this_property": ["r²SCAN single point with electric field gradients (10 atoms, 2,592 k-points): 43 s on 4 vCPUs (Intel Xeon).", "r²SCAN single point with electric field gradients on a coarser k-mesh as a check (10 atoms, 1,176 k-points): 38 s on 4 vCPUs (Intel Xeon).", "r²SCAN single point (10 atoms, 576 k-points): 56 s on 4 vCPUs (Intel Xeon).", "Together these used 9.1 vCPU-minutes."]}}